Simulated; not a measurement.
{"formula": "GdIrGe2", "space_group": "Immm", "property": "Bader charges", "method": {"name": "r²SCAN, with Bader's analysis of the density", "program": "our DFT code", "known_error": "In our tests on over 100 crystals, our DFT code's and VASP's mean charges of an element differed by 0.01 e in the median, and by about 0.3 e at most, in perchlorates, where our DFT code's match a calculation with all the electrons."}, "notes": ["Sites are numbered by element in the order of the structure's list, and are given only where an element's atoms differ by 0.05 e or more.", "A Bader charge is not an oxidation state: in a salt it's usually smaller, and in an alloy it also counts how the atoms share the space.", "Our own script averages the atoms' charges, and gives any maximum of the density on a bond between two like atoms of a non-metal or metalloid to those atoms.", "Electrons between the atoms, as in an electride, count as an atom's unless the density has a maximum there.", "The values leave out spin–orbit coupling.", "The remaining notes are on the crystal's structure and ground state.", "r²SCAN can choose the wrong magnetic order in a metal."], "caution": "The crystal's structure or ground state is in some doubt; see the notes after the results.", "values": {"mean_charges_e": {"Gd": 1.62, "Ir": -1.34, "Ge": -0.14}, "charges_of_unlike_sites_e": {"Gd1": 1.68, "Gd2": 1.56, "Ge1": -0.1, "Ge2": -0.56, "Ge3": 0.05}, "mean_basin_volumes_Å3": {"Gd": 17.2, "Ir": 22.7, "Ge": 18.4}}, "structure": {"cell": {"a": 4.301, "b": 8.872, "c": 16.082}, "sites": [["Gd", "4g", 0, 0.2395, 0], ["Gd", "4i", 0, 0, 0.2062], ["Ir", "8l", 0, 0.2481, 0.3542], ["Ge", "4i", 0, 0, 0.4223], ["Ge", "4j", 0.5, 0, 0.077], ["Ge", "8l", 0, 0.3459, 0.2001]], "relaxed_in": "r²SCAN", "starting_structure": "a calculated one from the Open Quantum Materials Database"}, "ground_state": {"method": "r²SCAN", "program": "our DFT code", "energy_above_hull_meV_per_atom": 0, "magnetic_order": "antiferromagnetic", "kind_of_order_is_decided_in_this_method": false}, "notes_on_the_results": {"notes": ["The remaining notes are on the crystal's structure and ground state.", "The magnetic order is undecided, since the lowest states are too close to rank with confidence."]}, "run_times": {"this_property": ["Our DFT code, r²SCAN single point with Bader charges (16 atoms, 288 k-points, spin-polarised): 2.8 min on 16 vCPUs (AMD EPYC)."]}}